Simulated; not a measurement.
{"formula": "RhCuZn2", "space_group": "P4/mmm", "property": "relaxed structure and formation energy", "method": {"name": "r²SCAN", "program": "dft", "known_error": "On alloys and other crystals with few anions or none in our tests, it missed measured formation enthalpies by 0.05 eV per atom and volumes by 1.5% on average. Its competing phases and elements may have used one too. Put on one zero, their energies agreed within 0.13 meV per atom in nine of ten, but about one magnetic run in fifty ended in another state."}, "notes": ["A learned potential took the relaxation's first steps, and DFT finished it. No distortion of lower symmetry was looked for, except any that an order of spins or orbitals brings, so the crystal may be unstable against one.", "The hull is built from a list of measured and predicted phases of these elements, in the same method. Most of those were relaxed by a learned potential and then loosely by DFT, which in a few left the potential's cell as it was.", "In our tests the cohesive energies of 22 transition metals missed by 0.4 eV per atom on average, and a compound carries its elements' errors in proportion.", "The states at the Fermi level are averaged over about 0.1 eV.", "The formation energy is relative to fcc Rh, fcc Cu and hcp Zn."], "values": {"formation_energy_eV_per_atom": -0.36, "energy_above_hull_meV_per_atom": 0, "cohesive_energy_eV_per_atom": 3.43, "band_gap_eV": 0.0, "states_at_fermi_level_per_eV_per_atom": 0.2, "unenhanced_sommerfeld_coefficient_mJ_per_K2_per_mol_of_atoms": 0.46, "density_g_per_cm3": 9.58, "volume_Å3_per_atom": 12.89, "magnetic_order": "none", "dimensions_of_bonding": 3, "is_polar": false, "nearest_neighbours_Å": {"Cu–Zn": 2.6, "Rh–Zn": 2.6}, "neighbours": {"Rh": "8 Zn at 2.60 Å and 4 Cu at 2.72 Å [cuboctahedron]", "Cu": "8 Zn at 2.60 Å and 4 Rh at 2.72 Å [cuboctahedron]", "Zn": "4 Rh at 2.60 Å, 4 Cu at 2.60 Å and 4 Zn at 2.72 Å [cuboctahedron]"}, "shortest_distances_of_other_pairs_Å": {"Rh–Rh": 3.49, "Cu–Cu": 3.49}, "lowest_mixture_of_other_formulas": [{"formula": "Rh2CuZn3", "space_group": "Cmmm", "share_of_atoms": 0.536, "formation_energy_eV_per_atom": -0.398, "structure_is_from": "Alexandria"}, {"formula": "Rh2Zn5", "space_group": "Pbam", "share_of_atoms": 0.25, "formation_energy_eV_per_atom": -0.411, "structure_is_by_analogy": true}, {"formula": "Cu3Zn", "space_group": "Pm-3m", "share_of_atoms": 0.214, "formation_energy_eV_per_atom": -0.076, "structure_is_by_analogy": true}], "energy_above_that_mixture_meV_per_atom": -28}, "structure": {"cell": {"a": 3.842, "c": 3.492}, "sites": [["Rh", "1a", 0, 0, 0], ["Cu", "1c", 0.5, 0.5, 0], ["Zn", "2e", 0, 0.5, 0.5]], "relaxed_in": "r²SCAN", "before_relaxation": {"source": "a calculated one from the Open Quantum Materials Database", "space_group": "P4/mmm", "cell": {"a": 3.869, "c": 3.548}, "sites": [["Rh", "1a", 0, 0, 0], ["Cu", "1c", 0.5, 0.5, 0], ["Zn", "2e", 0, 0.5, 0.5]]}}, "notes_on_the_results": {"notes": ["Another structure of this formula, one from the Materials Project in space group Fm-3m, lies 52 meV per atom above the crystal.", "The relaxed crystal is itself among the listed phases, one from OQMD.", "No lower state came from starting with parallel spins."]}, "run_times": {"relaxation_and_ground_state": ["The learned potential PET-MAD, first guess at the structure, which DFT may not use (4 atoms): 11 s on 4 vCPUs (Intel Xeon).", "r²SCAN single point, 4 runs (4 atoms): from 4 s (180 k-points, spin-polarised) to 7 s (588 k-points, spin-polarised, light settings) on 4 vCPUs (AMD EPYC), summing to 21 s.", "r²SCAN relaxation (4 atoms, 686 k-points, 5 steps): 7 s on 4 vCPUs (AMD EPYC).", "r²SCAN relaxation (4 atoms, 4,056 k-points, 6 steps): 11 s on 16 vCPUs (AMD EPYC).", "r²SCAN single point with band energies (4 atoms, 784 k-points, bands at 356 k-points): 7 s on 4 vCPUs (AMD EPYC).", "Together these used 6.0 vCPU-minutes."]}}